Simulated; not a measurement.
{"title": "Self-diffusion of Zr in ZrN, by Zr vacancies", "series": ["Guests in ZrN, on the Zr site"], "method": "Plane-wave PAW DFT in our DFT code, in a neutral periodic cell of the ideal crystal, of fixed size, at 0 K, with no zero-point energy or spin–orbit coupling. The learned potential PET-OMat-S 1.0 proposed starting structures, and gives none of the values. r²SCAN relaxed them with quicker settings: a 2×2×2 k-mesh, a smearing of 0.2 eV, coarser grids, larger cores for a host's late metals, and plane waves that fade out around 390 eV. r²SCAN's energies are single points at those structures, on a 6×6×6 mesh (interpolated from a coarser one) with that cutoff at 510 eV and a search for lower electronic and magnetic states, and are extrapolated from a smearing of 0.1 eV to none. PBEsol, RPBE and optB86b-vdW gave single points on the coarse mesh, with spin only where r²SCAN has moments and with those structures stretched to each one's own lattice, and take r²SCAN's correction for the mesh.", "search": "The potential found 4 forms and tried 31 paths between them. r²SCAN then made 5 relaxations, screened the saddles that could matter by single points, and made 2 climbing-image elastic bands, from bent starts. No saddle's vibrations were calculated. The search allows one vacancy, within 5.9 Å of the guest, and at most one host atom on a wrong site, so it leaves out clusters of vacancies. This is diffusion through the perfect lattice, while in a real film grain boundaries are often much faster.", "definitions": "The guest is one marked atom of the host's. The migration barrier is the highest saddle of the lowest path found on which the guest can travel without end, over the defect's lowest form. The activation energy also has the cost of making the vacancy. A removed host atom goes to a reservoir at either of two limits. Each is where the host meets that pure element (hexagonal close-packed Zr; N₂ gas) or, if that comes first, where the other element's vacancies cost nothing. Each method has its own limits, which are named as in r²SCAN. These are outer bounds, which ignore antisites, the host's other compounds and any that the guest would form. A relaxation volume is by how much the defect would swell a free crystal, and directions are on the conventional cell's three axes.", "known_errors": "Against measurements, the main method's activation energies with equilibrium vacancies, taken at a pure element's chemical potential or midway between the two and not at these records' narrower limits, were 51% off on average (2.25 eV, and at worst 101% too high, for Mo in MoSi₂) for 10 cases in TiC, ZrC, NbC, NiAl, MoSi₂, TiSi₂, CoSi₂ and TiN, and 9 were too high. That misses our mark for the values. The other functionals erred alike. The cell's size and the search's limits explain a part. The rest, which wasn't tested, is probably that real samples are off stoichiometry, and diffuse by clusters of defects or along boundaries. So diffusion in a real film may be many decades faster. The barrier wasn't checked apart from the other terms. In tests, a final mesh 1.6 times as dense moved 9 barriers by 0.01 eV on average (0.4% of their size, and 0.03 eV at most), and 21 vacancies' formation energies by 0.03 eV on average (1.4% of their size, and 0.13 eV at most). Cells of twice the size moved 14 barriers by 0.09 eV on average (3.0% of their size, and 0.39 eV at most), and 12 vacancies' formation energies by 0.07 eV on average (2.3% of their size, and 0.29 eV at most). VASP in our DFT code's place moved 7 barriers by 0.01 eV on average (0.3% of their size, and 0.02 eV at most), and 4 vacancies' formation energies by 0.01 eV on average (0.3% of their size, and 0.02 eV at most). The search can miss a lower path or form. Of 53 routes that a test searched again, twice as hard and with other potentials, 4 ended with a saddle or a resting form over 0.1 eV lower, and 2 with one that much higher, by up to 23% of the barrier. ", "host": {"name": "ZrN", "structure": "rock salt", "space_group": "Fm-3m (225)", "r²SCAN lattice constants, Å": [4.586, 4.586, 4.586], "r²SCAN bulk modulus, GPa": 262, "supercell": "128 sites, at least 12.97 Å from their images", "formation energy, eV per atom": {"r²SCAN": -1.94, "PBEsol": -1.94, "RPBE": -1.54, "optB86b-vdW": -1.95}, "r²SCAN mean Bader charges, e": {"Zr": 1.98, "N": -1.98}, "r²SCAN chemical potentials, in eV from the pure elements'": {"Zr-rich (where N vacancies cost nothing)": {"Zr": -0.4, "N": -3.48}, "N-rich (where Zr vacancies cost nothing)": {"Zr": -2.62, "N": -1.26}}}, "values": {"migration barrier, eV": {"r²SCAN": 4.45, "PBEsol": 4.61, "RPBE": 4.17, "optB86b-vdW": 4.5}, "vacancy's formation energy, eV": {"against pure Zr": {"r²SCAN": 2.62, "PBEsol": 3.44, "RPBE": 2.42, "optB86b-vdW": 3.21}, "Zr-rich (where N vacancies cost nothing)": {"r²SCAN": 2.22, "PBEsol": 2.97, "RPBE": 1.97, "optB86b-vdW": 2.82}, "N-rich (where Zr vacancies cost nothing)": {"r²SCAN": 0.0, "PBEsol": 0.0, "RPBE": 0.0, "optB86b-vdW": 0.0}}, "activation energy with equilibrium vacancies, eV": {"Zr-rich (where N vacancies cost nothing)": {"r²SCAN": 6.67, "PBEsol": 7.58, "RPBE": 6.14, "optB86b-vdW": 7.32}, "N-rich (where Zr vacancies cost nothing)": {"r²SCAN": 4.45, "PBEsol": 4.61, "RPBE": 4.17, "optB86b-vdW": 4.5}}, "directions": "That barrier is for travel in all three dimensions.", "agreement": "r²SCAN, PBEsol, RPBE and optB86b-vdW put the migration barrier from 4.17 to 4.61 eV, a spread of 10% of r²SCAN's value."}, "rates": {"about": "Each is log₁₀ of a rate in s⁻¹, as ν exp(−E/kT) with that functional's energy. ν is 5 THz, the frequency in a sine-shaped well of the limiting hop's r²SCAN height, length and mass. That leaves out the entropy and the number of equivalent hops, which can add two or more decades, and an error of 0.1 eV is 0.75 decades at 400 °C.", "one vacancy's passages over the highest saddle": {"100 °C": {"r²SCAN": -47.4, "PBEsol": -49.6, "RPBE": -43.6, "optB86b-vdW": -48.1}, "400 °C": {"r²SCAN": -20.6, "PBEsol": -21.8, "RPBE": -18.5, "optB86b-vdW": -21.0}, "800 °C": {"r²SCAN": -8.2, "PBEsol": -9.0, "RPBE": -6.9, "optB86b-vdW": -8.4}}}, "the lowest form, in r²SCAN": {"form": "The guest is on a site of Zr, 0.07 Å from its centre. Empty site: Zr (3.2 Å from the guest).", "guest's nearest atoms' distances, Å": {"N": [2.24, 2.24, 2.29, 2.29, 2.33, 2.33]}, "guest's Bader charge, e": 2.05, "guest's Bader volume, Å³": 11.5, "guest's moment, μB": 0.0, "relaxation volume, Å³": -3.1, "atoms around the guest (x y z from it, Å)": "N 0.00 -0.14 2.24; N 0.00 2.24 -0.14; N 2.29 -0.05 -0.05; N -2.29 -0.05 -0.05; N 0.00 -2.33 -0.05; N 0.00 -0.05 -2.33; Zr 2.24 0.00 2.24; Zr -2.24 0.00 2.24; Zr 2.24 2.24 0.00; Zr -2.24 2.24 0.00; Zr -2.29 -2.34 -0.05; Zr -2.29 -0.05 -2.34; Zr 2.29 -2.34 -0.05; Zr 2.29 -0.04 -2.34; Zr 0.00 -2.40 2.24; Zr 0.00 2.24 -2.40; Zr 0.00 -2.34 -2.35"}, "the highest saddle, in r²SCAN": {"on a hop in which": "an atom of Zr moves 3.09 Å", "that atom's nearest atoms' distances, Å": {"N": [2.02, 2.02, 2.34, 2.34]}, "guest's nearest atoms' distances, Å": {"N": [2.13, 2.25, 2.26, 2.28, 2.3, 2.33]}, "guest's Bader charge, e": 2.08, "guest's Bader volume, Å³": 11.1, "guest's moment, μB": 0.0, "relaxation volume, Å³": 4.1, "atoms around the guest (x y z from it, Å)": "N 2.11 -0.27 -0.05; N -0.02 2.25 0.00; N -2.26 -0.02 0.00; N 0.06 -0.03 -2.28; N 0.01 -0.04 2.30; N 0.04 -2.33 0.00; Zr 0.11 2.26 -2.23; Zr 0.11 2.26 2.24; Zr -2.24 -0.02 -2.30; Zr -2.24 -0.02 2.30; Zr -2.24 -2.31 0.00; Zr -2.28 2.27 0.01; Zr 0.05 -2.33 -2.29; Zr 0.03 -2.35 2.30; Zr 2.35 -0.02 -2.31; Zr 2.23 -0.15 2.44; Zr 2.38 -2.38 0.00"}, "path": {"about": "Energies here are r²SCAN's with the quicker settings, over form A, which is the lowest with the final ones. These hops can be repeated without end, and each round advances the guest by 2.29 Å along [0 1 0] on average.", "forms": {"A": {"energy, eV": 0.0, "form": "The guest is on a site of Zr, 0.07 Å from its centre. Empty site: Zr (3.2 Å from the guest)."}, "B": {"energy, eV": 0.0, "form": "The guest is on a site of Zr, 0.06 Å from its centre. Empty site: Zr (4.6 Å from the guest)."}}, "hops": [{"from": "A", "to": "B", "in which": "an atom of Zr moves 3.09 Å", "top, eV": 4.54}, {"from": "B", "to": "A", "in which": "an atom of Zr moves 3.09 Å", "top, eV": 4.54}, {"from": "A", "to": "A", "in which": "the guest moves 3.1 Å", "top, eV": 4.54}]}, "run_times": ["r²SCAN relaxation of the perfect supercell, in our DFT code (128 atoms): 57 s on 16 vCPUs (AMD EPYC).", "r²SCAN single points at the full cutoff, on the fine mesh with a search for lower electronic states, and on the coarse mesh, in our DFT code, 5 runs (127 to 128 atoms): 792 to 1,416 s each on 16 vCPUs (AMD EPYC, Intel Xeon).", "single points in PBEsol, RPBE, optB86b-vdW, in our DFT code, 3 runs (127 to 128 atoms): 121 to 375 s each on 8 vCPUs (AMD EPYC).", "relaxations of a reference crystal or molecule in each functional, in our DFT code, 6 runs (2 atoms): 6 to 15 s each on 8 vCPUs (AMD EPYC).", "a search for forms and paths with the learned potential PET-OMat-S 1.0, which only proposes structures (127 atoms): 459 s on 8 vCPUs (AMD EPYC).", "a stretch of the search for the lowest path, which is many r²SCAN relaxations and elastic bands, in our DFT code (127 atoms): 647 s on 16 vCPUs (AMD EPYC).", "a search for single sites' forms with the learned potential PET-OMat-S 1.0, which only proposes structures (127 atoms): 369 s on 4 vCPUs (AMD EPYC).", "r²SCAN relaxations of one site, in our DFT code (127 atoms): 60 s on 8 vCPUs (AMD EPYC)."]}